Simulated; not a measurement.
{"film": "amorphous In–Ga–Zn oxide (In:Ga:Zn = 1:4:1)", "defect": "one F in place of an O", "series": "F atoms in place of O in amorphous In–Ga–Zn oxide (In:Ga:Zn = 1:4:1), from site to site", "method": "Plane-wave PAW DFT in our DFT code, at the one k-point (¼, ¼, ¼) and at the film's own fixed lattice. r²SCAN found the structures, with the middle of a smooth cutoff at 330 eV in the searches and then at 540 eV. HSE06, DD-PBE0 and HISS are single points at those structures, at 510 eV. DD-PBE0 has 1/ε∞ = 0.294 of exact exchange, by the film's calculated ε∞, and HISS is a double range-separated hybrid. An even number of electrons was relaxed without spin, and then tested for a lower magnetic state in r²SCAN, but not in the hybrids. \"HSE06, relaxed\" is no single point, but has each structure converged again in HSE06. At each charge DFT relaxed starting structures about the site. Where a first round of those gave a form of the wanted sort, with an even number of electrons, a learned potential proposed more. The lowest form of that sort was taken, which needn't be the lowest in the cell. Where hops were searched, it then settled, step by step, into any lower minimum that it reaches with its charge kept, either over less than 0.2 eV or, if that minimum is no hop away, by a way no higher than its lowest hop. The film wasn't annealed about it. At +1 it's the ion F⁻ at the chosen O's site, or within 2.5 Å of it. At −1, r²SCAN searched for a form that traps two further electrons on metals, of which one lies within 4.2 Å of that site or of the ion. Where there is none, or the level (+1/−1) lies over the conduction edge, it's a shallow donor as far as this search shows, and any such trap is at most metastable. Its starts had the ion at or beside its site, so that form and level are for an ion that has had no time to diffuse away. Parting into a neutral vacancy and a distant ion is often lower, and is estimated apart, where both were calculated. That adds the vacancy's formation energy to that of the added ion that is its cell's lowest in r²SCAN, with no interaction or barrier. Charge 0 wasn't searched, since all three traps of one electron that we tested gave it to the band in a larger cell. A formation energy has the Fermi level at the same method's conduction edge, counts F from ½F₂ and O from ½O₂ at rest, and has Kumagai and Oba's correction for a charge's images. A level (q/q′) is the Fermi level at which those charges' lowest forms tie. Unless they say otherwise, levels are counted from the same method's conduction edge in the perfect cell, with its atoms at rest, so a positive one is in the band. The valence edge is that cell's highest filled level, and a level under it means that the holes would rather be in the band. Two charges' forms may lie at different places, and what is calculated from both then includes the energy of that move. The edges are from a 2×2×2 mesh through Γ. Electrons that spread over more than a quarter of the atoms are the band's, and give no value. Atoms' charges and spins, lengths and harmonic wavenumbers are r²SCAN's, the last with all but the defect's own atoms held. A free energy adds the ideal gases, those atoms' modes and an O₂'s spin states, less the chosen O's three modes for each O of the film that those atoms include or replace, and no other change in the film's vibrations or edges. To see whether the glass itself had relaxed, each of r²SCAN's forms was undone and relaxed, which can miss a gain. A form one hop away wasn't, and may include one. It's the end of a hop that was recorded, and others may end lower. In, Ga and Zn count as bonded to O, F or N within 2.65, 2.35 and 2.5 Å, and to Cl within 0.35 more. Two anions are bonded within 2.1 Å, or 2.3 with Cl. A metal's count of O leaves out an added O₂. Its bond to O is broken or made if it passes that length by 0.15 Å on both sides. Coordinates are in Å from the middle of the defect's anions, or from the O that has most of a lone hole, as are a form's distances to the chosen site and to other forms. The film's change leaves out any atom that is added or taken out, with its bonds.", "film's_making": "The film is modelled by 8 cubic, periodic and stoichiometric cells of 174 atoms, with no surface and no hydrogen of their own. A learned potential cooled each from a melt, at 10 K/ps from 1,900 to 700 K, at no pressure. r²SCAN relaxed the cells to zero pressure, though a cube keeps a shear stress of about 1 GPa, and aged them: it put a vacancy (neutral, and +2) or a proton at each O, or a hydride beside each metal atom, relaxed, undid that and relaxed again, and kept any form that was over 0.04 eV lower with no O–O or metal–metal bond. A wider search can still find lower ones. A sputtered or ALD film isn't made so, and its structure may differ.", "known_errors": "At 30 sites of ten such defects in three compositions, r²SCAN's search was repeated with up to twice the starts and other random shakes. Of their 55 forms, 51 kept their energy within 0.05 eV. The other four differed by 0.3 to 0.5 eV (20 to 35% of r²SCAN's mean gap), two each way, so a search can miss a lower form. The two that fell were among the five traps beside F or Cl, so the level (+1/−1) may well be too high, there by 0.15 eV. In cells four times as large, relaxed again in r²SCAN at the lower cutoff and with no new search, 55 formation energies moved by 0.13 eV, and 39 levels by 0.12 (root mean squares; both about 9% of that gap). Those of charged added O, of two holes and of two trapped electrons moved by up to 0.5. At the same structures, 16 r²SCAN levels differed in VASP by 0.04 eV, and 47 formation energies by 0.08 (root mean squares; 3 and 6% of that gap). From each method's conduction edge, 27 two-electron levels of added O, and of N, F or Cl in an O's place, lay on average 0.60 eV higher in r²SCAN than in the RPA with G₀W₀'s edge, and 0.42 higher in HSE06 (20 and 14% of G₀W₀'s gap). DD-PBE0's and HISS's differed from the RPA's by 2 and 4% of it (root mean squares).", "lab_check": "No energy or level of this defect in an amorphous film was compared with a measurement, so those and their trends with composition are unchecked. In crystals, the enthalpies of making ZnF₂ and GaF₃ from their metals' oxides and F₂, with O₂ given off, were compared with measured ones, at 298 K and with r²SCAN's harmonic modes. HSE06's were 2.5% off (0.05 eV for each F; a root mean square), within our bar of 0.2 eV, r²SCAN's and DD-PBE0's 3%, and HISS's 6%. In crystalline In₂O₃ and ZnO, r²SCAN's search found no form that traps further electrons. That agrees with measured films of In₂O₃ and (Mg,Zn)O, in which F is a shallow donor, though most of their F gives no carrier. HSE06's gap of amorphous InGaZnO₄ is 21% under measured ones, and DD-PBE0's and HISS's are 8 to 9% over.", "cell": {"atoms": "In12 Ga48 Zn12 O102", "side_Å": 12.95, "film's_density_g/cm³": 5.53}, "site": "cell 3, site 134 (InGaZn), an O that was chosen at random, apart from its cell's others", "that_O_in_the_perfect_film": {"its_metals_(and_how_many_O_each_has)": "Ga at 1.91 Å (5 O), Zn at 1.92 Å (4 O), In at 2.44 Å (6 O)", "Bader_charge_e": -1.29, "electron's_potential_energy_over_the_mean_at_O_eV": 0.58, "atoms_within_3.5_Å_of_it_xyz": "O 0.00 0.00 0.00; Ga 0.90 0.96 -1.39; Zn -1.86 0.33 0.34; In 1.88 -0.98 1.21; O 2.58 0.12 -0.61; Ga -0.18 1.23 2.48; O 1.58 0.89 2.19; O -0.60 1.42 -2.54; O -1.47 -0.12 2.59; O -0.98 2.51 1.43; O -2.64 -0.97 -1.24; Zn -1.24 -2.02 2.02; O -0.67 -1.33 -2.82; O 1.49 2.71 -0.84; Ga -1.49 -2.45 -1.46; O -1.45 -3.02 0.34; Ga -1.98 0.07 -2.77; O 0.66 -2.28 2.49"}, "cell's_gap_eV": {"r²SCAN": 1.98, "HSE06": 3.14, "DD-PBE0": 4.28, "HISS": 4.07, "HSE06, relaxed": 3.17}, "calculated_static_permittivity_in_the_correction": 11.9, "charges": [{"charge": "+1", "starting_structures": "26", "it_is": "a fluoride ion", "its_anions": [{"atom": "F", "its_metals_(and_how_many_O_each_has)": "Ga at 2.00 Å (4 O), Zn at 2.01 Å (4 O)", "Bader_charge_e": -0.8}], "from_the_chosen_site_Å": 0.34, "film's_change": {"furthest_move": "Zn by 0.48 Å"}, "atoms_within_3.5_Å_xyz": "F 0.00 0.00 0.00; Ga 1.15 0.84 -1.41; Zn -1.84 0.53 0.61; O 2.60 -0.14 -0.47; O -0.38 1.23 -2.44; O -0.83 2.18 1.50; O -2.41 -1.14 -1.00; Ga 0.01 0.99 2.68; O 1.75 0.61 2.31; O -1.30 -0.32 2.70; In 2.27 -1.30 1.51; O -0.42 -1.50 -2.60; Ga -1.78 -0.14 -2.56; O 1.69 2.52 -0.75; Ga -1.28 -2.65 -1.27; Zn -1.06 -2.22 2.18; Zn 0.21 3.38 0.22; O -1.20 -3.21 0.52", "its_own_atoms'_wavenumbers_cm⁻¹": [367, 236, 211], "formation_energy_eV": {"r²SCAN": -1.12, "HSE06": -0.91, "DD-PBE0": -0.46, "HISS": -0.56, "HSE06, relaxed": -0.89}, "of_which_the_images'_correction_in_r²SCAN_eV": 0.13, "to_add_for_a_free_energy_eV": {"against": "1 bar of F₂ and 0.2 bar of O₂", "100 °C": -0.05, "250 °C": -0.08}}, {"charge": "−1", "starting_structures": "47, of which 34 shared their charge with a band, or had no bond to hold it", "it_is": "a fluoride ion, with two electrons trapped near it", "its_anions": [{"atom": "F", "its_metals_(and_how_many_O_each_has)": "In at 2.12 Å (5 O), Zn at 2.27 Å (4 O)", "Bader_charge_e": -0.81}], "trapped_electrons": {"of_the_highest_filled_level": "Ga with 3 O has 24% (and gains 0.77 e), Zn with 3 O has 19% (and gains 0.34 e)", "closest_of_those_metals": "Ga–Zn at 2.38 Å, against 3.82 in the perfect film"}, "from_the_chosen_site_Å": 1.04, "film's_change": {"furthest_move": "Ga by 1.58 Å", "move_over_0.5_Å": "2 Ga and 2 O", "bonds_broken": "2 Ga–O"}, "atoms_within_3.5_Å_xyz": "F 0.00 0.00 0.00; In 1.82 -0.11 1.10; Zn -1.28 -1.07 1.54; Zn -2.25 1.47 0.20; O 0.53 -1.32 2.34; Ga -1.71 -1.49 -1.62; O 2.37 1.14 -1.00; O -1.64 0.96 2.13; O -2.75 -0.15 -0.88; O -1.67 -2.39 0.09; O 1.41 1.82 1.92; O -0.02 -2.46 -1.92; Ga 1.11 2.17 -1.96; Ga -0.32 2.26 2.34; O 2.82 -1.70 0.05; Zn 1.96 -2.09 -1.66; O -1.03 -0.32 -3.14", "its_own_atoms'_wavenumbers_cm⁻¹": [354, 221, 151], "trapped_electrons'_Kohn–Sham_level_from_the_conduction_edge_eV": {"r²SCAN": -0.61, "HSE06": -1.28, "DD-PBE0": -2.29, "HISS": -1.86, "HSE06, relaxed": -1.31}, "formation_energy_eV": {"r²SCAN": 0.19, "HSE06": -0.05, "DD-PBE0": -0.55, "HISS": -0.38, "HSE06, relaxed": -0.09}, "of_which_the_images'_correction_in_r²SCAN_eV": 0.08, "to_add_for_a_free_energy_eV": {"against": "1 bar of F₂ and 0.2 bar of O₂", "100 °C": -0.07}}], "between_the_charges'_forms_in_r²SCAN_Å": {"+1 and −1": 1.3}, "levels_from_the_conduction_edge_eV": {"(+1/−1)": {"r²SCAN": 0.66, "HSE06": 0.43, "DD-PBE0": -0.04, "HISS": 0.09, "HSE06, relaxed": 0.4}}, "stablest_of_these_charges_at_the_conduction_edge,_before_any_hop": {"r²SCAN": "+1", "HSE06": "+1", "DD-PBE0": "−1", "HISS": "+1", "HSE06, relaxed": "+1"}, "those_methods_agree_on_it": false, "formation_energy_of_this_site's_bare_vacancy,_before_any_settling_elsewhere,_by_charge_eV": {"+2": {"r²SCAN": 3.22, "HSE06": 3.48, "DD-PBE0": 4.5, "HISS": 4.57, "HSE06, relaxed": 3.52}, "0": {"r²SCAN": 3.85, "HSE06": 3.73, "DD-PBE0": 3.86, "HISS": 4.31, "HSE06, relaxed": 3.68}}, "energy_of_filling_it_from_½F₂,_with_electrons_at_the_conduction_edge_eV": {"from charge 0 to +1": {"r²SCAN": -4.97, "HSE06": -4.64, "DD-PBE0": -4.32, "HISS": -4.87, "HSE06, relaxed": -4.58}, "from charge +2 to +1": {"r²SCAN": -4.34, "HSE06": -4.39, "DD-PBE0": -4.96, "HISS": -5.12, "HSE06, relaxed": -4.41}}, "if_it_parts_into_that_vacancy_and_a_distant_ion": {"added_ions_compared_in_this_cell": 2, "formation_energy_of_the_lowest_at_−1_eV": {"r²SCAN": -3.85, "HSE06": -3.85, "DD-PBE0": -4.38, "HISS": -4.46, "HSE06, relaxed": -3.86}, "its_sum_with_the_neutral_vacancy's_eV": {"r²SCAN": 0.0, "HSE06": -0.12, "DD-PBE0": -0.52, "HISS": -0.15, "HSE06, relaxed": -0.17}, "that_sum_over_the_searched_form_at_−1_eV": {"r²SCAN": -0.19, "HSE06": -0.06, "DD-PBE0": 0.03, "HISS": 0.23, "HSE06, relaxed": -0.08}, "level_(+1/−1)_with_that_sum,_from_the_conduction_edge_eV": {"r²SCAN": 0.56, "HSE06": 0.4, "DD-PBE0": -0.03, "HISS": 0.2, "HSE06, relaxed": 0.36}, "note": "The bare vacancy is shallow in r²SCAN, so the band may take its electrons."}, "notes": ["In r²SCAN, HSE06, HISS and relaxed HSE06 it's a shallow donor here, unless the ion can leave its site behind, and this form at −1 is at most metastable."], "note_on_the_runs": "A run of rough relaxations has up to four, with the time of all and the steps of the longest.", "run_times": ["rough r²SCAN relaxations of a search, in our DFT code, 31 runs (174 atoms): 87 to 2,887 s each on 4 vCPUs (AMD EPYC, Intel Xeon).", "relaxations with a learned potential, and not DFT (174 atoms): 8 s on one shared H100.", "r²SCAN relaxation and single point, in our DFT code, 3 runs (174 atoms): 232 to 376 s each on 8 vCPUs (AMD EPYC, Intel Xeon).", "single points in HSE06, DD-PBE0, HISS, with the search for lower states, in our DFT code, 2 runs (174 atoms): 44 to 55 s each on one H100.", "HSE06 relaxation and single point, in our DFT code, 2 runs (174 atoms): 24 s each on one H100.", "r²SCAN force constants by finite differences, in our DFT code, 3 runs (174 atoms): 177 to 260 s each on 8 vCPUs (AMD EPYC, Intel Xeon).", "the molecule F₂ in each method, with its modes, in our DFT code (2 atoms): 341 s on 8 vCPUs (Intel Xeon).", "the molecule O₂ in each method, in our DFT code (2 atoms): 68 s on one H200.", "single points in HSE06, DD-PBE0, HISS, with the search for lower states, in our DFT code (174 atoms): 748 s on 16 vCPUs (AMD EPYC).", "HSE06 relaxation and single point, in our DFT code (174 atoms): 477 s on 16 vCPUs (AMD EPYC).", "single points in r²SCAN, HSE06, DD-PBE0, HISS, with the search for lower states, in our DFT code (174 atoms): 3,505 s on 32 vCPUs (Intel Xeon).", "single points in HSE06, with the search for lower states, in our DFT code (174 atoms): 40 s on one H100."]}